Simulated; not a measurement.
{"formula": "ZnSe", "space_group": "F-43m", "property": "the optical frequencies, with the atoms that move in each", "method": {"name": "lattice dynamics at Γ, starting from the crystal as relaxed in rev-vdW-DF2", "program": "VASP 6.6.1", "run_in": "rev-vdW-DF2", "as_run": ["VASP calculated the vibrations at Γ from displacements in rev-vdW-DF2, for the relaxed crystal."], "in_general": "The harmonic frequencies at the zone centre of the primitive cell are calculated in the ground state's own method and magnetic order, for a metal or an insulator. They leave out the longitudinal shift, anharmonicity and the rest of the zone, so they can't show that a crystal is stable. Against 15 or more crystals' measurements, r²SCAN's and HSE06's highest frequency was typically 2 or 3% off, more if soft. Our DFT code gives the force constants, or VASP the forces on displaced atoms, from which our own scripts take them. The scripts impose the crystal's symmetry and the acoustic sum rule, and find the modes."}, "notes": ["VASP calculated the vibrations at Γ from displacements in rev-vdW-DF2, for the relaxed crystal."], "structure": {"cell": {"a": 5.698}, "sites": [["Zn", "4a", 0, 0, 0], ["Se", "4c", 0.25, 0.25, 0.25]], "relaxed_in": "rev-vdW-DF2", "starting_structure": "a measured one from the Crystallography Open Database"}, "values": {"lowest_optical_vibration_at_Γ_in_cm⁻¹": 201, "highest_vibration_at_Γ_without_the_longitudinal_shift_in_cm⁻¹": 201}, "notes_on_the_results": {"notes": ["Optical vibrations at Γ in cm⁻¹: 201 (×3). Its kinetic energy is 55% Zn and 45% Se. In a polar crystal these are the transverse frequencies.", "Each element's frequency in cm⁻¹, if one of its atoms moved in every primitive cell, all in step, with the other atoms held, as a root mean square over sites and directions: Zn 149 and Se 135. The root mean square of all the frequencies at Γ, with the three acoustic ones as zero, is 142 cm⁻¹."]}, "run_times": {"this_calculation": ["VASP, rev-vdW-DF2 forces in one displaced cell for Γ phonons, 2 runs (2 atoms, 8×8×8 k-mesh): 24 to 27 s each on 16 vCPUs (AMD EPYC)."]}}